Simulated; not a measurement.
{"formula": "LiAg4F5", "space_group": "I4", "property": "band gap", "method": {"name": "HSE06, without phonons or spin–orbit coupling, but for the values that name the coupling", "program": "dft", "known_error": "In our tests on 80 compounds of Cu or Ag, HSE06 missed the measured gap by 0.35 eV on average, and was usually too narrow."}, "notes": ["Coordinates of k are in the reciprocal axes of the conventional cell."], "values": {"band_gap_eV": 1.67, "gap_type": "indirect", "valence_top_at": "zone-boundary point k = (0.5, 0, 0.5)", "conduction_bottom_at": "Γ", "least_direct_gap_eV": 1.78, "least_direct_gap_at": "Γ", "band_gap_with_spin_orbit_eV": 1.65}, "structure": {"cell": {"a": 7.391, "c": 4.676}, "sites": [["Li", "2a", 0, 0, 0], ["Ag", "8c", 0.0498, 0.32, 0.5333], ["F", "2a", 0, 0, 0.5775], ["F", "8c", 0.1355, 0.2314, 0.0414]], "relaxed_in": "r²SCAN", "starting_structure": "a calculated one from the Alexandria database"}, "ground_state": {"method": "r²SCAN", "program": "dft", "energy_above_hull_meV_per_atom": 20, "band_gap_eV": 0.64, "magnetic_order": "none"}, "notes_on_the_results": {"notes": ["The gap with spin–orbit coupling is HSE06's, less the 0.02 eV that the coupling takes from the gap in r²SCAN on this structure."]}, "run_times": {"this_property": ["HSE06 single point with band energies (10 atoms, 6×6×6 k-mesh, bands at 4 k-points): 37 s on 16 vCPUs (AMD EPYC).", "r²SCAN+SOC single point with band energies (10 atoms, 108 k-points, with a search for the band edges over many further k-points): 11 s on 16 vCPUs (AMD EPYC).", "Together these used 13 vCPU-minutes.", "Of these, the runs added for a study of the band edges with spin–orbit coupling (methods run: r²SCAN+SOC) used 2.9 vCPU-minutes.", "A calculation may also rest on runs that weren't added for it."]}}